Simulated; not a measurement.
{"formula": "EuMg2Sb2", "space_group": "P-3m1", "property": "relaxed structure and ground state", "method": {"name": "r²SCAN+rVV10", "program": "dft", "spin_orbit_shift_from": {"band gap": "r²SCAN+rVV10+SOC", "formation energy": "r²SCAN+rVV10+SOC"}, "in_general": "The crystal is relaxed with density functional theory in a plane-wave PAW code, using r²SCAN+rVV10, with spin. That is r²SCAN, a meta-GGA functional, with the nonlocal rVV10 term for dispersion forces. DFT starts from a learned potential's guess (PET-MAD or PET-OMat) where that lies near the starting structure, and from the starting structure too where the guess goes far. A few collinear magnetic orders are tried wherever a moment survives, and the relaxation keeps the starting symmetry unless such an order lowers it. All this is at 0 K, for perfectly ordered crystals, without zero-point energy, spin–orbit coupling or a Hubbard U.", "caveats": ["r²SCAN can make the volume of a compound of divalent Eu 5% too small. It also binds trivalent Eu too weakly, by about 0.6 eV for each Eu atom beyond its usual error, in our test against measurement."]}, "notes": ["r²SCAN can make the volume of a compound of divalent Eu 5% too small. It also binds trivalent Eu too weakly, by about 0.6 eV for each Eu atom beyond its usual error, in our test against measurement."], "caution": "Some of these results are doubtful; see the notes after them.", "structure": {"cell": {"a": 4.684, "c": 7.655}, "sites": [["Eu", "1a", 0, 0, 0], ["Mg", "2d", "1/3", "2/3", 0.3695], ["Sb", "2d", "1/3", "2/3", 0.7487]], "relaxed_in": "r²SCAN+rVV10", "starting_structure": "a measured one from the Crystallography Open Database", "before_relaxation": {"space_group": "P-3m1", "cell": {"a": 4.695, "c": 7.724}, "sites": [["Eu", "1a", 0, 0, 0], ["Mg", "2d", "1/3", "2/3", 0.3692], ["Sb", "2d", "1/3", "2/3", 0.7471]]}}, "values": {"volume_Å3_per_atom": 29.09, "density_g_per_cm3": 5.07, "formation_energy_eV_per_atom": -0.91, "cohesive_energy_eV_per_atom": 3.23, "band_gap_eV": 0.12, "least_direct_gap_eV": 0.25, "formation_energy_with_spin_orbit_eV_per_atom": -0.908, "band_gap_with_spin_orbit_eV": 0.0, "magnetic_order": "antiferromagnetic", "net_spin_moment_μB_per_formula_unit": 0.0, "largest_atomic_spin_moment_μB": 6.92}, "measured": ["Measured at an unlisted temperature: a = 4.695 Å and c = 7.724 Å (Zeitschrift für Naturforschung B 57, 1270, 2002; COD 7222675). The relaxed volume is 1.4% smaller. In the measured cell, the relaxed fractional coordinates put every atom within 0.02 Å of its measured place."], "notes_on_the_results": {"notes": ["Relaxed EuMg₂Sb₂: space group P-3m1, 5 atoms in the primitive cell, 29.09 Å³ per atom, 5.07 g/cm³", "Neighbours: Eu has 6 Sb at 3.32 Å and 6 Mg at 3.91 Å. Mg has 4 Sb (3 at 2.85 and 1 at 2.90 Å), 3 Mg at 3.36 Å and 3 Eu at 3.91 Å. Sb has 4 Mg (3 at 2.85 and 1 at 2.90 Å) and 3 Eu at 3.32 Å.", "Formation energy: −0.910 eV per atom, from distorted bcc Eu (space group Cmme, antiferromagnetic in r²SCAN+rVV10), hcp Mg (space group P6_3/mmc) and rhombohedral Sb (space group R-3m).", "Magnetism: undecided, since the lowest states are too close to rank with confidence. One has a net moment of 7.0 μB per formula unit, and the results here are for another, which is antiferromagnetic, with no net moment. Spins are parallel out to 4.68 Å, and opposed in all of the Eu–Eu pairs at 7.65 Å and in none at 8.11 Å. The spins form alternating (001) layers, 7.7 Å apart. The moments within atomic spheres, whose radii are about 0.4 of each atom's shortest bond and so grow with it, are Eu ±6.92 μB.", "This is the lowest state found from five collinear starts. On the structure relaxed from parallel spins, rougher runs with fewer k-points give the states these energies in meV per Eu, by the share of Eu–Eu pairs that are opposed: this order (none at 4.68 Å and all at 7.65 Å), −0.2; none at 4.68 Å and half at 7.65 Å, −0.1; parallel, 0; 2/3 at 4.68 Å and none at 7.65 Å, +6.5. With the full k-points, and relaxed only where that promised a gain, this state lies 0.4 meV per Eu below parallel spins. Relaxing this order promised next to no gain, so its structure is the one to which the parallel start relaxed. The list leaves out further states, from +7.2 up.", "Band gap (r²SCAN+rVV10): 0.12 eV, indirect. The least direct gap is 0.25 eV. That is in the zone of the magnetic cell, which is twice as large as the crystal's primitive cell and folds its bands. But r²SCAN puts europium's filled 4f states too high, so the real gap may be much wider.", "Band gap in r²SCAN+rVV10, with spin–orbit coupling: none, as the valence and conduction bands overlap by at least 0.02 eV. Without it the gap is 0.12 eV.", "Spin moments in μB with the coupling (and without it, on the same k-mesh), given without their signs, and started from the ground state's own along c: Eu 6.88 (6.92). Orbital moments aren't counted.", "In r²SCAN+rVV10 the coupling raises the formation energy by 0.002 eV per atom, to −0.908."], "on_the_method": {"caveats": ["The least direct gap is 0.25 eV. That is in the zone of the magnetic cell, which is twice as large as the crystal's primitive cell and folds its bands. But r²SCAN puts europium's filled 4f states too high, so the real gap may be much wider."]}}, "run_times": {"this_calculation": ["r²SCAN+rVV10 single point, 4 runs (spin-polarised): from 7 s (5 atoms, 288 k-points, light settings) to 13 s (10 atoms, 54 k-points) on 4 vCPUs (AMD EPYC), summing to 39 s.", "r²SCAN+rVV10 single point, 7 runs (spin-polarised): from 6 s (10 atoms, 144 k-points, light settings) to 24 s (20 atoms, 128 k-points, light settings) on 16 vCPUs, summing to 71 s.", "r²SCAN+rVV10 relaxation, 2 runs (5 atoms, spin-polarised): 7 s (144 k-points, 4 steps) and 8 s (320 k-points, 3 steps) on 16 vCPUs (AMD EPYC).", "r²SCAN+rVV10 single point with band energies, 2 runs (10 atoms, 432 k-points, spin-polarised): 11 s (bands at 11 k-points) and 17 s (bands at 69 k-points) on 16 vCPUs (AMD EPYC).", "r²SCAN+rVV10+SOC single point with band energies (10 atoms, 54 k-points, bands at 8 k-points): 64 s on 16 vCPUs (AMD EPYC).", "Together these used 50 vCPU-minutes."]}}